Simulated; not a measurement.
{"formula": "CmPd3", "space_group": "Pm-3m", "property": "magnetic ground state among collinear orders", "method": {"name": "r²SCAN", "program": "dft", "known_error": "On compounds of Ce, Yb and the actinides in our tests, it told rightly whether a magnet has a net moment or is an antiferromagnet in 29 of 41, and gave moments to 30 of 43 that have no magnetic order."}, "notes": ["The moments are spins alone, and a site's is that within a sphere whose radius is about 0.4 of its atom's shortest bond.", "The values with spin–orbit coupling rest on a further run, with no atom moved and the spins started along c. All the others leave it out.", "Nearly all the compounds of Cm from which the hull is built are copies of like elements' compounds, so a missing competing phase is likelier than usual.", "r²SCAN can choose the wrong magnetic order in a metal."], "caution": "Some of these results are doubtful; see the notes after them.", "values": {"magnetic_order": "antiferromagnetic", "kind_of_order_is_decided_in_this_method": true, "net_moment_μB_per_formula_unit": 0.0, "site_moments_μB": {"Cm": [6.76, -6.76]}, "with_spin_orbit": {"sizes_of_spin_moments_μB": {"Cm": 6.58}}, "without_it_on_the_same_k_points": {"sizes_of_spin_moments_μB": {"Cm": 6.76}}, "list_of_orders": [{"order": "the ground state's order (spins opposed in 2/3 of the Cm–Cm pairs at 4.14 Å)", "energy_meV_per_magnetic_atom": -8.4}, {"order": "spins opposed in all of the Cm–Cm pairs at 4.14 Å", "energy_meV_per_magnetic_atom": -4.4}, {"order": "spins opposed in 1/3 of the Cm–Cm pairs at 4.14 Å", "energy_meV_per_magnetic_atom": -1.8}, {"order": "parallel spins", "energy_meV_per_magnetic_atom": 0}]}, "structure": {"cell": {"a": 4.139}, "sites": [["Cm", "1a", 0, 0, 0], ["Pd", "3c", 0, 0.5, 0.5]], "relaxed_in": "r²SCAN", "starting_structure": "a measured one from the Crystallography Open Database"}, "ground_state": {"method": "r²SCAN", "program": "dft", "energy_above_hull_meV_per_atom": 0}, "notes_on_the_results": {"notes": ["By their coarse meshes of k-points, the list's energies can be several meV off.", "Spins are opposed in 2/3 of the Cm–Cm pairs at 4.14 Å and in 2/3 at 5.85 Å. The spins form alternating (110) layers, 2.9 Å apart.", "This is the lowest state found from four collinear starts. The list's distances and energies, per Cm, are from rougher runs with fewer k-points, on the structure relaxed from parallel spins. With the full k-points, and relaxed only where that promised a gain, this state lies 7.1 meV per Cm below parallel spins. Relaxing this order promised next to no gain, so its structure is the one to which the parallel start relaxed."]}}